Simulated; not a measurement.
{"formula": "LaIrIn", "space_group": "Pnma", "property": "relaxed structure and formation energy", "method": {"name": "r²SCAN", "program": "our DFT code", "known_error": "On alloys and other crystals with few anions or none in our tests, it missed measured formation enthalpies by 0.05 eV per atom and volumes by 1.5% on average. Its competing phases and elements may have used any of our builds. Put on one zero, their energies agreed within 0.13 meV per atom in nine of ten, but about one magnetic run in fifty ended in another state."}, "notes": ["A learned potential took the relaxation's first steps, and DFT finished it. No distortion of lower symmetry was looked for, except any that an order of spins or orbitals brings, so the crystal may be unstable against one.", "The values with spin–orbit coupling rest on a further run, with no atom moved. All the others leave it out. In our tests on six compounds, our DFT code and VASP differed by 0.01 eV per atom on average in the coupling's effect on the formation energy.", "The hull is built from a list of measured and predicted phases of these elements, in the same method. Most of those were relaxed by a learned potential and then loosely by DFT, which in a few left the potential's cell as it was.", "In our tests the cohesive energies of 22 transition metals missed by 0.4 eV per atom on average, and a compound carries its elements' errors in proportion.", "The states at the Fermi level are averaged over about 0.1 eV.", "The formation energy is relative to double hcp La, fcc Ir and tetragonal In."], "caution": "Some of these results are doubtful; see the notes after them.", "structure": {"cell": {"a": 7.317, "b": 4.422, "c": 8.59}, "sites": [["La", "4c", 0.039, 0.25, 0.1779], ["Ir", "4c", 0.2549, 0.25, 0.8746], ["In", "4c", 0.1378, 0.25, 0.5614]], "relaxed_in": "r²SCAN", "before_relaxation": {"source": "a calculated one from the Alexandria database", "space_group": "Pnma", "cell": {"a": 7.347, "b": 4.405, "c": 8.686}, "sites": [["La", "4c", 0.0386, 0.25, 0.1791], ["Ir", "4c", 0.2537, 0.25, 0.8724], ["In", "4c", 0.1396, 0.25, 0.5609]]}}, "values": {"formation_energy_eV_per_atom": -0.776, "energy_above_hull_meV_per_atom": 0, "cohesive_energy_eV_per_atom": 5.26, "band_gap_eV": 0.0, "states_at_fermi_level_per_eV_per_atom": 0.59, "unenhanced_sommerfeld_coefficient_mJ_per_K2_per_mol_of_atoms": 1.4, "density_g_per_cm3": 10.66, "volume_Å3_per_atom": 23.16, "magnetic_order": "none", "formation_energy_with_spin_orbit_eV_per_atom": -0.762, "band_gap_with_spin_orbit_eV": 0.0, "states_at_fermi_level_with_spin_orbit_per_eV_per_atom": 0.59, "dimensions_of_bonding": 3, "is_polar": false, "nearest_neighbours_Å": {"Ir–In": 2.82, "La–Ir": 3.05}, "neighbours": {"La": "5 Ir (1 at 3.05, 2 at 3.12 and 2 at 3.17 Å), 6 In at 3.37 to 3.58 Å and 4 La (2 at 3.82 and 2 at 3.86 Å)", "Ir": "4 In (1 at 2.82, 2 at 2.84 and 1 at 2.86 Å) and 5 La (1 at 3.05, 2 at 3.12 and 2 at 3.17 Å)", "In": "4 Ir (1 at 2.82, 2 at 2.84 and 1 at 2.86 Å), 2 In at 3.17 Å and 6 La at 3.37 to 3.58 Å [distorted cuboctahedron]"}, "lowest_mixture_of_other_formulas": [{"formula": "La3Ir2In4", "space_group": "P-6", "share_of_atoms": 0.75, "formation_energy_eV_per_atom": -0.746, "structure_is_by_analogy": true}, {"formula": "LaIr2", "space_group": "Fd-3m", "share_of_atoms": 0.25, "formation_energy_eV_per_atom": -0.781, "structure_is_from": "the Materials Project"}], "energy_above_that_mixture_meV_per_atom": -21}, "notes_on_the_results": {"notes": ["Another structure of this formula, one built by analogy with a form of CeIrIn, in space group P-62m, lies 5 meV per atom above the crystal, which counts as a tie, and has nearly the same volume.", "The relaxed crystal is itself among the listed phases, one from Alexandria.", "No lower state came from starting with parallel or opposed spins."]}, "run_times": {"relaxation_and_ground_state": ["The learned potential PET-MAD, first guess at the structure, which DFT may not use (12 atoms): 10 s on 4 vCPUs (AMD EPYC).", "Our DFT code, r²SCAN single point, 7 runs (12 atoms): from 10 s (128 k-points, light settings) to 53 s (128 k-points, spin-polarised, light settings) on 4 vCPUs, summing to 3.4 min.", "Our DFT code, r²SCAN single point, 4 runs: from 14 s (12 atoms, 128 k-points, spin-polarised, light settings) to 29 s (24 atoms, 64 k-points, spin-polarised, light settings) on 16 vCPUs, summing to 92 s.", "Our DFT code, r²SCAN relaxation (12 atoms, 144 k-points, 7 steps): 21 s on 16 vCPUs (AMD EPYC).", "Our DFT code, r²SCAN single point with band energies (12 atoms, 168 k-points, bands at 170 k-points): 16 s on 16 vCPUs (AMD EPYC).", "Our DFT code, r²SCAN single point with density of states (12 atoms, 72 k-points, 576-point k-mesh for the density of states): 14 s on 16 vCPUs (AMD EPYC).", "Our DFT code, r²SCAN+SOC single point with density of states (12 atoms, 72 k-points, 576-point k-mesh for the density of states): 48 s on 16 vCPUs (AMD EPYC).", "Together these used 65 vCPU-minutes."]}}